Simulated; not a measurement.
{"formula": "TaC", "space_group": "Fm-3m", "property": "electron–phonon coupling and superconductivity", "method": {"name": "Harmonic phonons and their coupling to the electrons by linear response in PBEsol, with spin–orbit coupling, and then the isotropic Eliashberg equations, with an assumed μ* of 0.13, the conventional value (arXiv:cond-mat/9604124), which we take at the phonons' root mean square energy", "program": "dft", "known_error": "In our tests on 11 heavy superconductors it gave 0.4 to 3.4 times the measured transition temperatures, and typically 0.8 times."}, "notes": ["The mesh of phonons stands for a supercell 16 Å wide. The electrons' smearing of 0.4 eV, with which the phonons were calculated, can hide a weak charge-density wave.", "Our own script gets the gap at 0 K, which is Δ and not 2Δ, from the isotropic transition by Mitrović's fit, the coherence length from that gap, and the penetration depth from λ and the plasma energy, as means over directions for a crystal without defects.", "It's in PBEsol since the DFT code's linear response in r²SCAN doesn't take spin–orbit coupling."], "caution": "Some of these results are doubtful; see the notes after them.", "structure": {"cell": {"a": 4.462}, "sites": [["Ta", "4a", 0, 0, 0], ["C", "4b", 0.5, 0.5, 0.5]], "relaxed_in": "r²SCAN", "starting_structure": "a measured one from the Crystallography Open Database"}, "values": {"electron_phonon_coupling_lambda": 0.77, "lambda_by_the_element_that_moves": {"Ta": 0.6, "C": 0.18}, "three_lowest_branches_share_of_lambda_percent": 77, "most_strongly_coupled_share_of_the_zone_that_gives_half_of_lambda_percent": 29, "superconducting_temperature_K": 7.9, "superconducting_temperature_at_other_mu_star_K": {"0.10": 10, "0.16": 5.9}, "superconducting_temperature_anisotropic_K": 8.1, "superconducting_temperature_by_mcmillans_formula_K": 9.1, "superconducting_temperature_by_allen_and_dynes_formula_K": 9.5, "superconducting_gap_meV": 1.2, "gap_spread_percent": 25, "london_penetration_depth_nm": 32, "coherence_length_nm": 91, "sommerfeld_coefficient_with_phonon_enhancement_mJ_per_K2_per_mol_of_formula_units": 2.6, "states_of_both_spins_at_fermi_level_per_eV_per_atom": 0.31, "plasma_energy_eV": 8.3, "root_mean_square_fermi_speed_1e6_m_per_s": 0.96, "coupling_weighted_logarithmic_mean_phonon_energy_meV": 23, "coupling_weighted_root_mean_square_phonon_energy_meV": 39, "lambda_times_mean_square_phonon_energy_meV2": 1200, "phonon_energy_below_which_half_of_lambda_lies_meV": 17, "highest_phonon_energy_meV": 85}, "measured": ["The measured resistivity is 25 μΩ cm, at an unstated temperature, on a bulk sample (quoted by Magnuson et al., arXiv:2112.14099, 2021).", "The measured electron–phonon coupling is about 0.65, from the critical temperature with a pseudopotential of 0.13, by McMillan's formula, on a pressed powder (Shang et al., arXiv:2006.02321, 2020).", "The measured superconducting critical temperature is 10.3 K, by magnetic susceptibility, on a powder (Shang et al., arXiv:2006.02321, 2020).", "The measured Sommerfeld coefficient is 3.1 ± 0.8 mJ/K² per mole of formula units, from the normal state's heat capacity, on a pressed powder (Shang et al., arXiv:2006.02321, 2020).", "A measured resistivity includes scattering by defects, and in a magnet by spins.", "The coupling isn't measured directly. It is fitted to a tunnelling spectrum, or worked out from the critical temperature with an assumed Coulomb repulsion.", "A measured coefficient includes the enhancement of the electrons' mass by phonons and by spin fluctuations.", "Measured: Sommerfeld coefficient 1.55 mJ/(K² mol of atoms) (give or take 0.8, from the normal state's heat capacity, on a pressed powder).", "Measured: Sommerfeld coefficient 1.6 mJ/(K²·mol of atoms) (per mole of metal atoms; nearly stoichiometric, composition closest to 1:1).", "Measured: Sommerfeld coefficient 1.6 mJ/(K²·mol of atoms) (B1, low-temperature specific heat).", "Measured: electron–phonon coupling constant 0.62.", "Measured: electron–phonon coupling constant 0.65 (rock salt, powder, by McMillan's formula, specific heat and Tc with McMillan formula).", "Measured: plasma energy 7.9 eV (fit to optical phase data).", "Measured: superconducting temperature 10.35 K (B1 (NaCl type), about 0% nonmetal vacancies).", "Measured: superconducting temperature 10.35 K (B1 (NaCl)).", "Measured: superconducting temperature 9.5 K (NaCl type)."], "ground_state": {"method": "r²SCAN", "program": "dft", "energy_above_hull_meV_per_atom": 0, "magnetic_order": "none"}, "notes_on_the_results": {"notes": ["The values aren't for the structure given, but for the one to which it relaxes again in PBEsol without spin–orbit coupling, where its volume is 1.5% smaller.", "The anisotropic transition temperature is from equations that let the gap vary over the Fermi surface, and follow the density of states away from the Fermi level. At a quarter of that temperature, the middle 90% of the states at the Fermi level have gaps of 1.11 to 1.42 meV, a spread of 25% of their mean.", "With an eighth of the points on the mesh for the Fermi surface, λ comes out within 1%, and the transition within 0.1 K. The full mesh's density of states is within 3% of the converged one. The phonons' own mesh wasn't refined. The phonons were calculated directly at none of the wavevectors that would double the primitive cell, so an instability there could be missed."]}, "run_times": {"this_property": ["PBEsol single point (2 atoms, 7×7×7 k-mesh): 1 s on 4 vCPUs (Intel Xeon).", "PBEsol relaxation, 2 runs (2 atoms): 3 s (16×16×16 k-mesh, 5 steps) and 4 s (21×21×21 k-mesh, 4 steps) on 4 vCPUs (Intel Xeon).", "PBEsol+SOC DFPT electron–phonon coupling with its ground state, Boltzmann resistivity and Eliashberg equations (2 atoms, 15×15×15 k-mesh, 5×5×5 q-mesh, 38×38×38 fine k- and q-mesh): 9.7 min on 60 vCPUs (AMD EPYC).", "Together these used 9.7 vCPU-hours."]}}